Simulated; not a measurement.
{"subject": "a clean grain boundary", "material": "Ta (bcc)", "boundary": "Σ55 (9-52)[11-2] symmetric tilt boundary", "method": "Plane-wave PAW DFT in our DFT code, at 0 K, without vibrations or spin–orbit coupling. The cell is a periodic bicrystal of 78 atoms, with two equivalent boundaries about 13 Å apart. r²SCAN relaxed its atoms (to 0.01 eV/Å, from a shaken start in place of the program's test for saddles) and its third vector, with the other two held at r²SCAN's bulk lattice. The boundary's energy is the bicrystal's excess over the perfect crystal, on the same k-points in the plane. The work of separation is the energy to part one boundary into two faces in the same repeat, so it has no plastic work and no larger reconstruction. The faces are as the cut leaves them, and may keep part of the boundary. r²SCAN relaxed the faces on a coarser mesh, and their energy is on the bicrystal's. The values in PBEsol and RPBE are single points on r²SCAN's structures, scaled evenly to each method's own bulk volume. The bicrystal's mesh has 54 k-points, a Gaussian smearing of 0.15 eV is extrapolated to none, and the smooth cutoff's middle is 450 eV in r²SCAN, 450 eV in PBEsol and 450 eV in RPBE. The search for lower electronic states was on for these energies.", "search": "Potentials only proposed the structures. 7,776 trials, many with annealing, varied the grains' slide and the boundary's number of atoms, in repeats of up to 2 coincidence cells. Most ran on the learned potential NEP89, and the learned potential PET-MAD ranked the best. The first two searches, which were independent, did not end on the same energy. r²SCAN relaxed 5 candidates, and this is the lowest that ended soundly, or the simplest within 0.003 J/m² plus 0.7% of it. The cut is the weakest that the potential found among 87 flat and wavy ones, with the two weakest compared in r²SCAN.", "lab_check": "This sort missed its lab check, of clean boundaries in metals. The median of three of our higher-energy boundaries stood for a polycrystal. The energies were measured hot, and ours are at 0 K. Works of separation are unchecked.", "our_tests": "These are of samples from all our crystals. Of 62 boundaries searched again, about three times as long and from other seeds, 4 fell by 3 to 5% in energy and no other by over 1%. In 30, grains 1.7 times as thick changed the energy by 1.3% on average (at most 6.5%), and the excess volume by 0.03 Å (10% of its mean). Relaxing 13 again, with no symmetry and the program's own tolerances and test for saddles, left 12 within 0.5%, while one grain of the other transformed. On six, VASP's r²SCAN was within 3% of our DFT code's in the work of separation, and in the energy within 4%, or 0.003 J/m² for a twin of 0.02.", "doubts": ["Some of these results are doubtful; see the notes after them."], "geometry": {"relation": "The upper grain is the lower one turned by 180° about the boundary's normal.", "disorientation_deg": 38.6, "lower_grain's_directions": {"x": "[11-2]", "y": "[4 10 7]"}, "r²SCAN_lattice_constants_A": [3.305, 3.305, 3.305], "in_series": ["symmetric tilt about [11-2], at 38.6° (the tilt angle, which is 0° on (1-10))"]}, "boundary_energy_J_m2": {"r²SCAN": 1.362, "PBEsol": 1.421, "RPBE": 1.251}, "work_of_separation_J_m2": {"r²SCAN": 4.29, "PBEsol": 4.35, "RPBE": 3.68}, "agreement": "The methods agree on the sign of the boundary's energy, and span 12% of r²SCAN's value. The methods agree on the sign of the work of separation, and span 16% of r²SCAN's value.", "r²SCAN_plain_faces": {"about": "r²SCAN relaxed the perfect crystal's slab, 14 Å thick or more and in its smallest repeat, at the flat cut on this plane that the potential found weakest. Where the grains' planes differ, it's the mean of their two slabs. The work to those faces is the work of that cleaving less the boundary's energy.", "work_of_cleaving_the_perfect_crystal_J_m2": 5.67, "work_of_separation_to_those_faces_J_m2": 4.31}, "r²SCAN_form": {"about": "A bond joins atoms within 3.99 Å. An atom is disturbed if its nearest shells, of twelve or more atoms, lie, as a root mean square, over a tenth of the shortest bond from their places in either grain. A hole's radius is the distance from its middle to the nearest nucleus. Counts are for one boundary.", "excess_volume_A3_per_A2": 0.24, "repeat_in_coincidence_cells": 1, "repeat's_area_A2": 57.3, "the_boundary's_plane_is": "no mirror or glide plane", "disturbed_atoms_per_nm2": 47.1, "net_bonds_missing_per_nm2": 7.0, "bonds_cut_in_separation_per_nm2": 55.9, "shortest_distances_A": {"bicrystal": {"Ta–Ta": 2.66}, "bulk": {"Ta–Ta": 2.86}}, "roomiest_hole's_radius_A": {"bicrystal": 2.13, "bulk": 1.85}}, "r²SCAN_sites": {"about": "The 12 most disturbed of the boundary's unlike sites, and then the bulk's.", "columns": ["element", "height_over_the_boundary_A", "in_each_repeat", "bonds", "shortest_bond_A", "mean_bond_A", "voronoi_volume_A3", "bader_charge_e"], "rows": [["Ta", -0.51, 1, 14, 2.71, 3.11, 18.9, 0.03], ["Ta", 1.08, 1, 14, 2.67, 3.13, 18.8, -0.04], ["Ta", -0.68, 1, 14, 2.67, 3.11, 18.8, 0.01], ["Ta", -1.79, 1, 15, 2.8, 3.22, 20.8, 0.17], ["Ta", 1.14, 1, 14, 2.78, 3.15, 19.4, -0.12], ["Ta", 0.25, 1, 12, 2.73, 2.89, 16.7, -0.18], ["Ta", -2.14, 1, 12, 2.66, 2.95, 17.4, -0.3], ["Ta", 1.36, 1, 15, 2.71, 3.15, 19.5, 0.24], ["Ta", -0.87, 1, 15, 2.78, 3.16, 19.2, 0.13], ["Ta", 0.27, 1, 13, 2.68, 3.01, 17.4, -0.15], ["Ta", 0.31, 1, 13, 2.68, 3.01, 17.9, -0.04], ["Ta", 2.6, 1, 16, 2.85, 3.23, 20.4, 0.23], ["Ta", "bulk", null, 14, 2.86, 3.05, 18.0, 0.0]]}, "r²SCAN_other_forms": [{"repeat_in_coincidence_cells": 2, "boundary_energy_J_m2": 1.397, "excess_volume_A3_per_A2": 0.25}, {"repeat_in_coincidence_cells": 2, "boundary_energy_J_m2": 1.432, "excess_volume_A3_per_A2": 0.24}], "r²SCAN_structure": {"about": "The relaxed bicrystal, in Cartesian Å. One boundary lies at z = 12.53, and the other at about 0.", "cell": [[8.095, 0.0, 0.0], [-1.349, 7.075, 0.0], [0.0, 0.0, 25.065]], "atoms": ["Ta -0.62 6.48 0.25", "Ta 2.11 6.30 0.27", "Ta 4.76 6.74 0.31", "Ta 2.46 1.65 1.08", "Ta 5.41 2.36 1.14", "Ta 0.48 3.84 1.36", "Ta 3.34 4.40 2.01", "Ta 6.05 5.14 2.29", "Ta 7.60 1.00 2.60", "Ta 0.68 6.31 2.76", "Ta 4.81 0.07 2.91", "Ta 1.95 1.97 3.71", "Ta 4.69 2.76 3.86", "Ta -0.66 3.62 4.10", "Ta 2.03 4.60 4.55", "Ta 4.72 5.42 4.80", "Ta -0.72 6.36 5.10", "Ta 3.40 0.16 5.46", "Ta 6.10 1.06 5.63", "Ta 0.67 1.98 6.06", "Ta 3.37 2.89 6.37", "Ta 6.08 3.80 6.64", "Ta 0.69 4.67 6.97", "Ta 3.37 5.58 7.44", "Ta 6.05 6.49 7.63", "Ta 2.10 0.25 7.94", "Ta 4.85 1.24 8.14", "Ta 7.48 2.08 8.47", "Ta 2.02 3.05 8.94", "Ta 4.72 3.90 9.21", "Ta -0.58 4.68 9.38", "Ta 0.63 0.32 10.30", "Ta 3.43 1.16 10.39", "Ta 4.65 6.47 10.40", "Ta 1.88 5.46 10.74", "Ta 6.19 2.31 10.91", "Ta 0.81 2.87 11.66", "Ta 3.75 3.49 11.85", "Ta 6.91 5.09 12.02", "Ta 7.36 0.60 12.78", "Ta 4.63 0.78 12.80", "Ta 1.99 0.34 12.84", "Ta 4.29 5.43 13.61", "Ta 1.33 4.72 13.67", "Ta 6.27 3.23 13.89", "Ta 3.40 2.68 14.54", "Ta 0.69 1.94 14.82", "Ta -0.85 6.08 15.13", "Ta 6.06 0.77 15.30", "Ta 1.93 7.01 15.44", "Ta 4.80 5.11 16.24", "Ta 2.05 4.32 16.40", "Ta 7.41 3.46 16.63", "Ta 4.72 2.48 17.08", "Ta 2.02 1.66 17.34", "Ta 7.47 0.71 17.63", "Ta 3.35 6.92 17.99", "Ta 0.65 6.02 18.17", "Ta 6.08 5.09 18.59", "Ta 3.38 4.18 18.90", "Ta 0.66 3.28 19.18", "Ta 6.06 2.41 19.50", "Ta 3.38 1.50 19.98", "Ta 0.70 0.59 20.16", "Ta 4.65 6.83 20.47", "Ta 1.90 5.83 20.67", "Ta -0.73 5.00 21.01", "Ta 4.72 4.03 21.47", "Ta 2.03 3.17 21.74", "Ta 7.33 2.39 21.91", "Ta 6.12 6.76 22.84", "Ta 3.32 5.92 22.92", "Ta 2.09 0.60 22.93", "Ta 4.86 1.61 23.28", "Ta 0.55 4.76 23.44", "Ta 5.94 4.20 24.19", "Ta 3.00 3.58 24.39", "Ta -0.16 1.99 24.56"]}, "notes_on_the_results": {"doubts": ["The grains are distorted even in their middles (an atom's neighbours lie up to 0.30 Å from their places), so the two boundaries interact. ", "Its other forms may differ from it only in their grains' thickness.", "In r²SCAN the cleaved cell is spin-polarised."]}, "run_times": ["search for the boundary's low forms, on the learned potential NEP89 (in LAMMPS) and the learned potential PET-MAD, 4 runs: 789 to 831 s each on 16 vCPUs (AMD EPYC).", "r²SCAN relaxation of the bulk, in our DFT code (1 atoms): 16 s on 16 vCPUs (AMD EPYC).", "r²SCAN relaxation of one form of the boundary, with single points of it and of the perfect crystal, in our DFT code, 3 runs (78 to 82 atoms): 573 to 806 s each on 16 vCPUs (AMD EPYC, Intel Xeon).", "r²SCAN relaxation of one form of the boundary, with single points of it and of the perfect crystal, in our DFT code, 2 runs (154 to 160 atoms): 752 to 891 s each on 32 vCPUs (Intel Xeon).", "r²SCAN single points of the bicrystal and the perfect crystal, in our DFT code, 3 runs (78 to 160 atoms): 66 to 137 s each on one H100.", "search for the weakest cut, on the learned potential PET-MAD (78 atoms): 74 s on 16 vCPUs (AMD EPYC).", "r²SCAN relaxation and single point of the cleaved cell, in our DFT code, 3 runs (45 to 78 atoms): 76 to 151 s each on one H100.", "PBEsol relaxation of the bulk, in our DFT code (1 atoms): 15 s on 16 vCPUs (AMD EPYC).", "PBEsol single points of the bicrystal and the perfect crystal, in our DFT code (78 atoms): 45 s on one H100.", "PBEsol single point of the cleaved cell, in our DFT code (78 atoms): 29 s on one H100.", "RPBE relaxation of the bulk, in our DFT code (1 atoms): 19 s on 16 vCPUs (AMD EPYC).", "RPBE single points of the bicrystal and the perfect crystal, in our DFT code (78 atoms): 46 s on one H100.", "RPBE single point of the cleaved cell, in our DFT code (78 atoms): 38 s on one H100.", "search for the perfect crystal's weakest flat cut, on the learned potential PET-MAD (45 atoms): 22 s on 8 vCPUs (Intel Xeon)."]}